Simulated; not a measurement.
{"material": "amorphous Fe₇₇P₁₆C₇", "nominal_atomic_percent": {"C": 7.0, "Fe": 77.0, "P": 16.0}, "how_its_cells_were_made": "The learned potential PET-OMat-S 1.0 cooled 4 melts of about 100 atoms (starting temperature 2300 to 2600 K) at 64 to 72 K/ps, with its pressure corrected to DFT's, to 45% of their starting temperature, and then to 300 K in a few ps. VASP, in r²SCAN at one k-point, with collinear spin from a ferromagnetic start, then relaxed each glass's atoms and volume at 0 K. So fast a quench leaves more disorder than a real glass has, and the composition may really crystallise or unmix.", "cell": "Number 4 of 4. One cell's values scatter about the glass's.", "atoms_in_the_cell": {"C": 7, "Fe": 77, "P": 16}, "structure": {"method": "A learned potential's quench, relaxed in r²SCAN by VASP.", "cubic_cell_side_angstrom": 10.414, "positions_angstrom": {"C": [[10.37, 8.0, 9.94], [1.5, 1.68, 4.2], [2.39, 0.46, 1.27], [10.37, 4.1, 2.6], [2.97, 6.85, 9.73], [7.09, 0.85, 2.2], [9.36, 8.93, 2.2]], "Fe": [[5.9, 5.11, 2.29], [0.53, 8.83, 3.41], [9.98, 9.48, 8.66], [0.72, 5.89, 2.86], [1.97, 10.4, 5.11], [1.08, 6.03, 6.56], [0.71, 9.3, 0.86], [9.69, 4.72, 4.51], [5.74, 9.1, 7.19], [4.22, 7.24, 8.35], [9.05, 7.11, 2.5], [9.18, 1.1, 9.89], [3.66, 9.89, 8.59], [0.2, 8.63, 6.3], [2.46, 1.62, 7.48], [5.54, 2.27, 1.68], [6.78, 0.35, 0.39], [10.07, 0.45, 4.8], [8.61, 2.42, 5.81], [7.86, 7.8, 8.11], [8.74, 8.71, 4.37], [1.25, 6.73, 0.15], [4.31, 0.41, 6.13], [1.68, 0.56, 9.81], [5.37, 0.09, 2.84], [7.14, 3.61, 3.77], [7.32, 9.11, 2.41], [8.42, 9.88, 6.51], [5.84, 8.75, 9.55], [3.34, 1.33, 3.08], [7.92, 2.52, 1.48], [6.24, 9.41, 4.72], [1.03, 0.72, 2.61], [4.92, 7.34, 5.48], [3.22, 8.51, 0.27], [5.1, 4.58, 8.58], [8.63, 4.76, 2.08], [5.47, 2.02, 4.54], [6.61, 3.11, 7.06], [7.92, 5.02, 8.33], [10.29, 1.18, 7.37], [4.83, 4.42, 5.71], [1.1, 2.82, 9.19], [7.07, 6.54, 3.92], [9.95, 4.21, 7.2], [0.82, 4.52, 0.86], [6.99, 7.01, 1.21], [2.44, 7.42, 4.41], [3.07, 5.49, 2.03], [3.85, 2.46, 9.39], [9.2, 6.22, 0.12], [10.41, 2.36, 1.18], [2.36, 4.89, 4.74], [1.74, 8.18, 8.74], [4.16, 3.62, 3.2], [3.13, 2.51, 5.25], [1.58, 3.31, 3.17], [6.26, 6.03, 6.92], [2.54, 4.11, 7.4], [7.68, 0.88, 4.03], [8.68, 8.77, 0.29], [9.2, 3.8, 9.99], [2.63, 2.63, 1.02], [4.92, 7.71, 2.91], [5.59, 0.84, 8.39], [10.03, 6.91, 8.36], [4.69, 6.42, 0.33], [3.01, 8.51, 6.58], [4.2, 0.47, 0.45], [6.61, 2.66, 9.61], [6.94, 4.75, 0.21], [2.89, 4.89, 9.82], [9.11, 0.38, 2.03], [9.58, 2.49, 3.51], [8.91, 6.46, 6.22], [2.96, 9.47, 2.57], [0.78, 2.81, 5.69]], "P": [[7.22, 7.84, 5.91], [0.05, 6.97, 4.67], [6.38, 6.52, 9.24], [4.45, 2.69, 7.18], [3.42, 6.11, 6.59], [8.58, 2.6, 8.16], [1.53, 10.04, 7.51], [0.78, 5.06, 8.93], [6.66, 0.91, 6.16], [4.5, 5.78, 3.92], [7.68, 4.64, 5.75], [4.61, 4.06, 0.61], [5.25, 8.94, 1.19], [7.69, 9.94, 8.86], [2.03, 7.56, 2.07], [3.97, 9.24, 4.52]]}}, "density": {"method": "The volume that VASP's r²SCAN gave after the learned potential's quench.", "known_error": "Against 31 measured amorphous metals it was 3% high on average, and its root-mean-square error in a change was 9%.", "g_per_cm3": 7.17}}